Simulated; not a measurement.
{"formula": "Ag2Zn3F8", "space_group": "C2/m", "property": "point defect", "of": {"defect": "Eu on Ag's site"}, "method": {"name": "r²SCAN supercell at one k-point, searched from several starting structures in PBEsol, corrected for its size, and set against HSE06's band edges", "program": "VASP 6.6.1, with our DFT code for the band edges and the permittivity, and pydefect 0.10.1 for the correction", "known_error": "Levels of a 4f shell weren't checked against measurement, but in r²SCAN Eu's lay 1.1 and 2.9 eV nearer the valence band, in two crystals, than an empirical model of spectra puts them; formation energies were 0.5 eV off for Schottky and Frenkel pairs, nearly all in halides, and a like calculation of neutral oxygen vacancies was 0.8 eV off."}, "notes": ["Charges from +4 to 0 were calculated, in a supercell of 78 atoms whose images lie 10.6 Å apart. There, at one mean-value k-point, away from Γ, VASP relaxed 17 defect structures with PBEsol, and then, with r²SCAN, the best at each charge that the defect held. A relaxation stops, often at its first step in the second functional, once it is predicted to gain under 4 meV more in the first or 8 meV in the second, and that gain is counted. One that runs out of steps may have up to 50 meV left. The size correction (after Kumagai and Oba) uses a static permittivity of 6.9 to 8.3 by axis.", "Each charge's spin was set by Hund's rule. Only the nearest neighbours are listed, so longer bonds may be left out.", "The remaining notes are on the crystal's structure and ground state.", "r²SCAN puts Cu's and Ag's filled d levels too high, so such a compound's gap is typically 1 to 2 eV too narrow, and can close."], "caution": "Some of these results are doubtful; see the notes after them.", "values": {"stable_charges": null, "transition_levels": null, "formation_energy_with_fermi_level_at_valence_band_top_eV": null, "formation_energy_with_fermi_level_in_mid_gap_eV": null}, "structure": {"cell": {"a": 10.942, "b": 6.244, "c": 5.277, "beta": 92.03}, "sites": [["Ag", "4i", 0.2786, 0, 0.9839], ["Zn", "2a", 0, 0, 0], ["Zn", "4h", 0, 0.2585, 0.5], ["F", "4i", 0.0974, 0, 0.6749], ["F", "4i", 0.3969, 0, 0.3633], ["F", "8j", 0.0988, 0.223, 0.1886]], "relaxed_in": "r²SCAN", "starting_structure": "a calculated one from the Alexandria database"}, "ground_state": {"method": "r²SCAN", "program": "our DFT code", "energy_above_hull_meV_per_atom": 57, "magnetic_order": "none"}, "notes_on_the_results": {"notes": ["The band edges are HSE06's, by our DFT code, 3.6 eV apart. Aligned by the mean electrostatic potential, HSE06's valence-band top lies 1.08 eV below r²SCAN's, and its conduction-band bottom 0.55 eV above r²SCAN's, whose gap is 1.97 eV with the supercell's settings. Unless it is said below, a deep level stays put while those edges move, so its depth changes by that edge's shift.", "The defect's levels aren't settled, since at a charge of +4 and +2 a run didn't finish or didn't settle.", "The study goes on without counting those runs of the defect, so none of the numbers below is settled. That leaves no calculated state at a charge of +4, though one there may be stable. It may lie far lower, so any formation energy below may be far too high, and any charge beyond those that were calculated is a guess. As the Fermi level rises through the gap, the defect's charge goes from +2 to +1, then 0. (+2/+1) lies 1.79 eV above the valence-band top and 1.81 eV below the conduction-band bottom. (+1/0) lies 3.43 eV above the valence-band top and 0.17 eV below the conduction-band bottom.", "At a charge of +2, with six unpaired electrons and 98% of the atoms' spin on one Eu, it has 7 F at 2.26 to 2.64 Å, where Ag had 6 F at 2.35 to 2.67 Å, and one F atom has moved 0.7 Å towards the defect's site. At a charge of +1, with seven unpaired electrons and 97% of the atoms' spin on one Eu, it has 7 F at 2.33 to 2.69 Å, where Ag had 6 F at 2.35 to 2.67 Å. At a charge of 0, with eight unpaired electrons and 91% of the atoms' spin on one Eu, it has 7 F at 2.33 to 2.70 Å, where Ag had 6 F at 2.35 to 2.67 Å.", "Formation energy, not settled: 1.99 eV with the Fermi level in mid-gap (−1.60 eV at the valence-band top and 3.61 eV at the conduction-band bottom), under the conditions of growth that favour the defect most, with chemical potentials, counted from the elements at 0 K, of −9.38 eV for Eu and −0.17 eV for Ag, in equilibrium with solid ZnF₂ from the Materials Project, solid AgZnF₃ (structure by analogy), solid Ag₂F from the Materials Project and solid EuF₃ from the Materials Project. Where the energy is below zero, the defect would form until it had moved the Fermi level. These energies put the crystal 57 meV per atom above its competing phases of other formulas, so it is taken as level with them, which narrows the chemical potentials' range or fixes them.", "At a charge of +2 the defect can capture an electron from the conduction-band bottom, which frees 1.81 eV. Its luminescence isn't settled, since its levels aren't, so these numbers are only for information. The atoms then move, by 2.7 amu^½ Å in mass-weighted distance, and give 0.46 eV to phonons, so the emission peaks at 1.35 eV. Of that relaxation, 0.33 eV is the correction for the cell's size, mostly for the ions' polarisation beyond it. The motion and its forces are only those within the cell. By the forces that set off that motion, the phonons' mean energy is 41 meV, and so the Huang–Rhys factor is 11. That makes the band 0.32 eV wide at half its height in the cold, and 0.40 eV at 300 K. The two states' parabolas cross 0.99 eV up, which is the classical barrier to capture without light. Any error in HSE06's gap passes into these energies.", "At a charge of +4 and +2 at least one starting structure didn't settle, or rearranged the whole cell, and is left out. Where Eu has a partly filled d or f shell, its levels are less sure, since r²SCAN misplaces such a shell. Spin–orbit coupling is left out, though it is strong in the f shell of Eu. No run was made at a negative charge, since the search stops where PBEsol shows no level of the defect's own for more electrons, so such a state isn't ruled out. (+1/0) lies inside r²SCAN's own conduction band, and is in the gap only if it really stays put while that edge moves to HSE06's."]}, "run_times": {"this_property": ["Our DFT code, r²SCAN single point (13 atoms, 50 k-points): 7 s on 4 vCPUs (Intel Xeon).", "Our DFT code, HSE06 single point (13 atoms, 50 k-points): 31 s on 16 vCPUs (AMD EPYC).", "Our DFT code, r²SCAN single point with band energies (13 atoms, 135 k-points, bands at 4 k-points): 11 s on 4 vCPUs (Intel Xeon).", "Our DFT code, r²SCAN DFPT Γ-point phonons, permittivity and Born charges with their ground state (13 atoms, 90 k-points, further k-points of its own for the field's response): 63 s on 16 vCPUs (Intel Xeon).", "pydefect, finite-size charge corrections, 12 runs: 2 to 6 s each on 4 vCPUs, summing to 38 s.", "Its runs, timed or not, include those on the perfect crystal, and any on an element, but not those behind its hull of competing phases."]}}